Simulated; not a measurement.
{"material": "amorphous SiO₂/largely crystalline HfO₂ with an oxide layer of 50% Ga and 50% Gd", "family": "dipole layers between amorphous silica and largely crystalline hafnia", "design": {"dopant": "Ga", "codopant": "Gd", "share": 50}, "added_cations_1e14_per_cm2": {"Ga": 3.63, "Gd": 3.63}, "method": "Learned potentials made this structure. NEP89 quenched the two films, and PET-MAD relaxed them, and then, with every mass set to 25 u, melted the middle of the stack at 5000 K, held it at 3200 K for 4.5 ps, cooled it to 1400 K in 9 ps and then to 100 K, and relaxed it. r²SCAN in VASP at 420 eV (PAW, Γ point, dipole correction) then relaxed it for up to 12 steps, towards 0.12 eV/Å. Atoms tagged 0 stayed where the potentials put them, and those tagged 2 moved as one body. A threshold shift is the vacuum step of a blank, which is the same stack with a layer of HfO₂, less this stack's. The learned potential is poor for open 4f shells, so it melted Y in place of Gd, and only the DFT relaxation tells the two apart. There Gd is trivalent, with its 4f electrons held in the core, so their levels are left out of the gap. Our DFT code has no PAW file of Eu, Gd or Yb with 4f in the core, so VASP calculated these cells. The undoped ones are our DFT code's.", "check_against_measurements": "This method missed its check: for six elements, differences between mean shifts were 0.32 V off, where 0.25 was allowed and predicting no change gives 0.44. That supports a large change's direction, and not its size. The other quantities are unchecked. No measured shift was compared for Ga. Measured with Gd alone, in other stacks: about −0.35 V from a cap of unknown dose, though +0.11 V without the gate's silicon overlayer (Caraveo-Frescas et al., Applied Physics Letters, 2012).", "limits": "There is no silicon channel, gate metal or fixed charge, and the layer was put at the interface by hand. The potentials have no explicit long-range electrostatics. PET-MAD's energies favour large dipoles more than r²SCAN's do, so it probably exaggerates differences between layers. The slab's free faces can set its gap. The melt's height is fixed by an assumed volume for each oxide, which the added thickness mostly repeats.", "note": "This is one small glass. Its step scatters from glass to glass by 0.6 to 1.2 V, depending on the layer, so only the mean of many is a prediction. A state's shares are of its weight inside VASP's PAW spheres, and another division would give other shares.", "zero_of_the_shifts": "The blank only adds HfO₂ to HfO₂, which should shift nothing, yet its vacuum step lies 0.26 ± 0.05 V from that of the stack with no layer, for an unknown cause. So the zero of these shifts is unsure by about that much, and those from the blank were mostly more negative than the measured ones. This layer's mean shift is negative from the blank and positive from the stack with no layer, so the calculation doesn't show which way it moves a threshold.", "threshold_shift_of_all_cells_V": {"mean": -0.247, "standard_error": 0.072, "cells": 127, "mean_from_the_stack_with_no_layer": 0.017}, "r2SCAN": {"vacuum_step_hafnia_less_silica_eV": -0.999, "slab_gap_eV": 4.319, "highest_filled_state_shares": {"O": 0.95, "Si": 0.0, "Hf": 0.05, "Ga": 0.0, "Gd": 0.0}, "lowest_empty_state_shares": {"O": 0.18, "Si": 0.01, "Hf": 0.69, "Ga": 0.08, "Gd": 0.04}, "threshold_shift_V": -0.55, "largest_force_left_eV_per_angstrom": 0.211, "dopants": {"Ga": {"effective_coordination_number": 4.2, "oxygen_bond_angstrom": 1.874, "share_of_its_oxygens_on_Si": 0.38, "share_of_its_oxygens_on_Hf": 0.69}, "Gd": {"effective_coordination_number": 5.09, "oxygen_bond_angstrom": 2.282, "share_of_its_oxygens_on_Si": 0.47, "share_of_its_oxygens_on_Hf": 0.63}}, "Si_O_Si_bridges": 41, "oxygens_on_one_Si": 14, "O_O_bonds": 0}, "structure_from_the_learned_potentials": {"cell_angstrom": [10.5, 10.5, 29.0], "elements": "O O Si O O O O O O O Si O O O Si Si O O Si Si O O Si Si O O Si O Si Si O Si Si Si Si Si O Si Si O Si O Si O O O O O Si O O O O O O Si O O O O O O O Si O O Si O O O O O Hf O O Hf O O O O O Hf Hf Hf O Hf O O O O Hf O O O Hf O O Hf Hf O O O O O O O Hf O O O Hf Hf Hf O O O O O O O O Hf O O O Hf Hf Hf O Hf O Hf O O Hf O O O O Hf Hf Hf O O O O O Ga O O O O Gd O Ga Ga Gd O Gd O Ga O Gd O", "tags": "01011101001011010000100101111100011100000000010100001111011111011111100021121221221111222221221111221121121221112112212122112112122221121122122111111111111111111111", "positions_angstrom": [[8.918, 8.432, 8.487], [0.227, 3.66, 17.278], [9.775, 1.052, 7.254], [7.201, 9.518, 9.991], [10.021, 6.363, 12.876], [5.317, 0.168, 11.159], [4.837, 8.443, 8.085], [8.474, 4.656, 11.62], [6.283, 1.078, 8.701], [0.777, 1.049, 6.666], [4.951, 4.082, 13.225], [5.702, 6.305, 5.657], [0.729, 0.54, 11.305], [4.468, 8.107, 11.978], [7.134, 6.383, 6.529], [3.096, 5.794, 15.123], [3.78, 4.45, 5.402], [2.109, 9.531, 5.541], [1.842, 8.138, 6.383], [5.511, 2.351, 8.055], [4.333, 2.632, 12.937], [2.535, 3.349, 7.356], [4.111, 5.93, 6.053], [9.489, 4.235, 10.41], [6.579, 3.515, 7.833], [9.507, 9.244, 11.091], [0.386, 1.538, 10.074], [1.934, 4.646, 15.563], [10.223, 10.14, 12.197], [8.47, 8.544, 10.051], [4.159, 5.885, 7.676], [8.142, 3.76, 7.555], [2.794, 3.078, 8.925], [1.821, 3.888, 17.053], [1.715, 5.147, 10.914], [8.544, 6.236, 12.166], [8.94, 2.442, 6.954], [2.239, 0.499, 6.239], [9.228, 8.556, 6.897], [8.087, 7.658, 6.127], [5.133, 6.892, 8.52], [8.111, 5.044, 6.53], [3.501, 2.99, 6.091], [4.367, 2.756, 9.124], [4.866, 2.257, 6.581], [10.148, 2.794, 10.823], [2.849, 6.98, 5.734], [4.984, 6.568, 10.045], [3.508, 9.333, 8.415], [3.264, 0.193, 7.521], [6.653, 6.576, 8.071], [2.259, 8.384, 7.952], [8.171, 7.143, 10.859], [2.539, 6.527, 11.168], [0.3, 9.274, 13.448], [4.107, 9.638, 11.484], [0.204, 7.961, 6.439], [2.516, 4.428, 9.72], [7.461, 1.533, 11.118], [4.724, 5.312, 12.179], [3.463, 10.324, 12.803], [2.759, 2.563, 17.122], [8.663, 4.085, 9.066], [6.608, 0.51, 10.227], [3.349, 9.556, 10.022], [0.187, 5.33, 10.338], [4.144, 6.622, 11.405], [1.814, 1.924, 9.462], [1.748, 4.245, 12.235], [9.102, 10.183, 6.644], [2.8, 1.732, 5.309], [9.939, 0.973, 8.873], [10.214, 8.165, 23.265], [4.917, 2.881, 18.986], [8.682, 1.512, 15.644], [6.714, 2.917, 23.267], [1.309, 2.994, 19.662], [1.467, 4.21, 23.639], [3.214, 1.442, 21.878], [2.562, 7.88, 18.85], [10.212, 9.416, 21.681], [3.214, 2.916, 23.265], [6.948, 9.879, 15.767], [10.328, 10.358, 19.123], [5.052, 0.256, 20.098], [8.525, 3.327, 16.498], [8.464, 1.771, 23.691], [3.214, 6.693, 21.879], [6.715, 6.692, 21.879], [8.462, 9.46, 23.639], [8.464, 5.58, 22.166], [8.474, 0.141, 19.914], [10.215, 6.694, 21.875], [1.463, 1.769, 23.689], [2.283, 0.567, 16.413], [4.142, 1.008, 15.527], [8.861, 9.259, 15.953], [10.172, 4.27, 19.414], [3.214, 8.166, 23.266], [4.964, 1.77, 23.691], [1.566, 0.018, 20.019], [7.644, 6.373, 13.547], [10.213, 1.443, 21.879], [6.398, 0.523, 14.13], [8.44, 3.31, 18.537], [4.965, 7.02, 23.691], [6.69, 9.617, 19.441], [6.713, 9.415, 21.683], [10.213, 4.167, 21.685], [9.42, 0.7, 13.194], [5.056, 1.786, 17.283], [10.141, 0.158, 15.158], [6.715, 8.165, 23.266], [10.174, 6.022, 18.261], [8.385, 5.262, 20.089], [4.96, 4.21, 23.64], [8.46, 4.212, 23.641], [4.82, 5.225, 20.058], [6.714, 1.443, 21.879], [6.335, 0.21, 17.544], [8.466, 7.019, 23.691], [4.964, 0.329, 22.166], [10.35, 8.481, 18.555], [6.309, 8.107, 15.626], [3.214, 4.166, 21.681], [3.134, 3.71, 19.69], [6.691, 4.365, 19.367], [1.463, 0.33, 22.164], [1.354, 5.549, 20.11], [4.964, 5.58, 22.167], [4.963, 9.46, 23.639], [8.462, 0.331, 22.166], [6.714, 4.165, 21.683], [6.243, 5.503, 17.853], [3.429, 9.587, 19.577], [1.462, 9.46, 23.637], [4.262, 4.791, 14.56], [5.089, 8.36, 19.33], [3.214, 9.414, 21.682], [10.214, 2.916, 23.267], [9.05, 7.4, 17.222], [1.463, 5.58, 22.167], [1.463, 7.02, 23.691], [1.448, 9.407, 15.675], [8.288, 5.579, 16.219], [10.324, 7.048, 15.537], [6.468, 3.92, 13.738], [1.075, 7.966, 14.523], [2.687, 4.877, 18.051], [9.411, 3.897, 14.551], [1.185, 1.508, 14.907], [3.984, 6.527, 16.228], [6.209, 5.946, 15.431], [2.387, 6.799, 14.115], [4.579, 0.96, 13.696], [9.283, 5.827, 14.546], [0.907, 3.369, 13.862], [7.639, 8.306, 18.261], [4.37, 6.587, 18.366], [6.511, 2.966, 16.576], [0.986, 7.056, 19.089], [0.331, 0.572, 17.333], [7.694, 2.168, 13.127], [3.546, 0.19, 17.915]]}, "structure_after_r2SCAN": {"cell_angstrom": [10.5, 10.5, 29.0], "elements": "O O Si O O O O O O O Si O O O Si Si O O Si Si O O Si Si O O Si O Si Si O Si Si Si Si Si O Si Si O Si O Si O O O O O Si O O O O O O Si O O O O O O O Si O O Si O O O O O Hf O O Hf O O O O O Hf Hf Hf O Hf O O O O Hf O O O Hf O O Hf Hf O O O O O O O Hf O O O Hf Hf Hf O O O O O O O O Hf O O O Hf Hf Hf O Hf O Hf O O Hf O O O O Hf Hf Hf O O O O O Ga O O O O Gd O Ga Ga Gd O Gd O Ga O Gd O", "tags": "01011101001011010000100101111100011100000000010100001111011111011111100021121221221111222221221111221121121221112112212122112112122221121122122111111111111111111111", "positions_angstrom": [[8.918, 8.432, 8.487], [-0.276, 4.001, 17.116], [9.775, 1.052, 7.254], [7.071, 9.478, 9.938], [9.943, 6.262, 12.895], [5.258, 0.21, 11.165], [4.837, 8.443, 8.085], [8.444, 4.677, 11.593], [6.283, 1.078, 8.701], [0.777, 1.049, 6.666], [4.73, 4.194, 13.151], [5.702, 6.305, 5.657], [0.63, 0.62, 11.343], [4.365, 8.222, 11.981], [7.134, 6.383, 6.529], [2.686, 5.877, 14.819], [3.78, 4.45, 5.402], [2.109, 9.531, 5.541], [1.842, 8.138, 6.383], [5.511, 2.351, 8.055], [4.562, 2.658, 12.685], [2.535, 3.349, 7.356], [4.111, 5.93, 6.053], [9.478, 4.307, 10.386], [6.579, 3.515, 7.833], [9.323, 9.434, 11.053], [0.376, 1.571, 10.063], [1.405, 4.89, 15.278], [9.969, 10.354, 12.18], [8.401, 8.589, 10.02], [4.159, 5.885, 7.676], [8.142, 3.76, 7.555], [2.794, 3.078, 8.925], [1.3, 4.277, 16.811], [1.703, 5.223, 10.877], [8.481, 6.276, 12.144], [8.94, 2.442, 6.954], [2.239, 0.499, 6.239], [9.228, 8.556, 6.897], [8.087, 7.658, 6.127], [5.133, 6.892, 8.52], [8.111, 5.044, 6.53], [3.501, 2.99, 6.091], [4.367, 2.756, 9.124], [4.866, 2.257, 6.581], [10.196, 2.886, 10.819], [2.849, 6.98, 5.734], [4.993, 6.653, 10.058], [3.508, 9.333, 8.415], [3.264, 0.193, 7.521], [6.653, 6.576, 8.071], [2.259, 8.384, 7.952], [8.226, 7.166, 10.802], [2.482, 6.643, 11.008], [-0.124, 9.467, 13.47], [4.003, 9.736, 11.462], [0.204, 7.961, 6.439], [2.482, 4.427, 9.71], [7.42, 1.534, 11.078], [4.582, 5.474, 12.172], [3.227, 10.455, 12.685], [2.268, 2.984, 17.024], [8.663, 4.085, 9.066], [6.556, 0.5, 10.222], [3.297, 9.604, 9.993], [0.166, 5.403, 10.302], [4.061, 6.762, 11.354], [1.816, 1.92, 9.465], [1.764, 4.389, 12.242], [9.102, 10.183, 6.644], [2.8, 1.732, 5.309], [9.939, 0.973, 8.873], [9.753, 8.695, 23.007], [4.441, 3.414, 18.756], [8.202, 1.693, 15.545], [6.252, 3.447, 23.01], [0.852, 3.483, 19.486], [1.005, 4.74, 23.381], [2.752, 1.972, 21.62], [2.142, 8.366, 18.557], [9.751, 9.946, 21.424], [2.752, 3.446, 23.007], [6.63, 10.036, 15.88], [9.845, 10.668, 18.979], [4.581, 0.76, 19.868], [8.147, 3.554, 16.383], [8.003, 2.301, 23.434], [2.752, 7.222, 21.622], [6.254, 7.222, 21.621], [8.001, 9.99, 23.382], [8.003, 6.109, 21.909], [8.02, 0.635, 19.715], [9.753, 7.224, 21.618], [1.001, 2.299, 23.432], [1.844, 1.019, 16.285], [3.652, 1.528, 15.357], [8.538, 9.454, 15.737], [9.692, 4.692, 19.226], [2.753, 8.696, 23.009], [4.502, 2.3, 23.433], [1.105, 0.462, 19.774], [7.529, 6.56, 13.436], [9.752, 1.973, 21.621], [6.0, 0.588, 14.213], [7.989, 3.704, 18.441], [4.503, 7.55, 23.434], [6.217, 10.16, 19.237], [6.252, 9.945, 21.425], [9.752, 4.697, 21.427], [9.219, 1.046, 13.089], [4.604, 2.245, 17.12], [9.76, 0.426, 15.091], [6.254, 8.694, 23.008], [9.745, 6.377, 18.073], [7.917, 5.772, 19.851], [4.498, 4.74, 23.382], [7.999, 4.742, 23.384], [4.369, 5.758, 19.795], [6.253, 1.972, 21.622], [5.868, 0.699, 17.414], [8.005, 7.549, 23.434], [4.502, 0.859, 21.909], [9.869, 8.808, 18.381], [6.002, 8.259, 15.63], [2.752, 4.696, 21.424], [2.628, 4.261, 19.437], [6.249, 4.817, 19.17], [1.001, 0.86, 21.906], [0.992, 6.006, 19.883], [4.502, 6.11, 21.909], [4.502, 9.99, 23.382], [8.001, 0.861, 21.908], [6.252, 4.695, 21.426], [5.922, 5.994, 17.671], [2.98, 10.044, 19.352], [1.0, 9.99, 23.38], [3.756, 4.707, 14.359], [4.67, 8.874, 19.074], [2.752, 9.944, 21.424], [9.752, 3.446, 23.01], [8.574, 7.718, 17.044], [1.002, 6.11, 21.909], [1.001, 7.549, 23.434], [1.164, 9.77, 15.592], [7.967, 5.831, 16.145], [10.026, 7.334, 15.525], [6.222, 4.201, 13.767], [0.822, 8.248, 14.54], [2.122, 5.358, 17.76], [9.004, 4.061, 14.531], [0.74, 1.857, 14.779], [3.651, 6.565, 15.913], [5.887, 6.073, 15.28], [2.064, 7.064, 13.935], [4.25, 1.09, 13.668], [9.085, 5.994, 14.573], [0.256, 3.42, 13.352], [7.237, 8.989, 17.924], [4.0, 7.083, 18.029], [6.102, 3.402, 16.454], [0.62, 7.422, 18.745], [-0.133, 0.885, 17.179], [7.192, 2.223, 13.141], [3.151, 0.642, 17.721]]}, "run_times": ["melt and quench of 2 cells with the learned potential PET-MAD, 64 runs (164 atoms): 2,057 to 6,006 s each on 4 vCPUs (AMD EPYC, Intel Xeon).", "r²SCAN relaxation in VASP, 128 runs (164 atoms): 803 to 10,857 s each on 16 vCPUs (AMD EPYC, Intel Xeon).", "HSE06 single point in VASP, 4 runs (164 atoms): 1,574 to 2,315 s each on 16 vCPUs (AMD EPYC, Intel Xeon)."]}